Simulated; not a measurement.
{"formula": "Zn7Ga5", "space_group": "C2/m", "property": "orbital make-up of the electronic states", "method": {"name": "r²SCAN, with Löwdin's projections of the states", "program": "our DFT code", "known_error": "In our tests on 61 crystals, our DFT code and VASP agreed within 0.05 eV on a centre and 1 point on a share nine times in ten, but another choice of orbitals often changes a share by 10 to 60% of itself, and typically moves a centre by 0.1 eV, or by 0.3 for an early metal's d and 0.7 for a metal's p."}, "notes": ["Our DFT code projects the states on free atoms' orbitals, made orthogonal by Löwdin's method, and our own script averages over energy, so counts and shares are approximate.", "A shell's centre is the mean energy of the middle 80% of its filled states, over all its element's atoms, and its marks are the means around their 10% and 90% points. Its count includes its share of the bonds, so a formally empty shell has one too.", "In our tests against measurement (in arXiv:1505.05245 and arXiv:2007.11150), r²SCAN put the d states of Zn and Cd 1.6 to 3.2 eV too high.", "Energies are from the Fermi level, and states are counted down to −17 eV. A shell may have gaps between its marks, so its centre is a mean and needn't be a level. Weight in a distant band can pull a mark far out, and the centre too.", "Densities of states are of both spins, and are converged to about 5%, except beside narrow peaks and in dips. Those at the Fermi level are averaged over about 0.1 eV, so beside a steep edge they take in its tail.", "The rest of the states lies in shells that aren't named, such as most elements' outer s, or in no orbital, as between the atoms. Most metals' empty p shells aren't projected on, so their neighbours' counts and shares take in part of that weight."], "structure": {"cell": {"a": 13.249, "b": 2.967, "c": 10.688, "beta": 114.95}, "sites": [["Zn", "2a", 0, 0, 0], ["Zn", "4i", 0.1558, 0, 0.7476], ["Zn", "4i", 0.1689, 0, 0.5027], ["Zn", "4i", 0.4902, 0, 0.7469], ["Ga", "2d", 0, 0.5, 0.5], ["Ga", "4i", 0.1769, 0, 0.2538], ["Ga", "4i", 0.3367, 0, 0.0056]], "relaxed_in": "r²SCAN", "starting_structure": "a calculated one from the Alexandria database"}, "values": {"filled_shells": {"Zn 3d": {"electrons_per_atom": 10.0, "centre_eV": -7.9, "lower_mark_eV": -8.4, "upper_mark_eV": -7.5}, "Ga 4s": {"electrons_per_atom": 1.5, "centre_eV": -6.23, "lower_mark_eV": -10.3, "upper_mark_eV": -1.6}, "Ga 4p": {"electrons_per_atom": 2.7, "centre_eV": -4.18, "lower_mark_eV": -8.9, "upper_mark_eV": -0.8}}, "states_at_the_fermi_level_per_eV_per_atom": 0.27, "mean_states_per_eV_per_atom_in_ranges_from_the_fermi_level": {"−1.5 to 0 eV": 0.29, "−0.3 to 0 eV": 0.26, "0 to 0.3 eV": 0.3, "0 to 1.5 eV": 0.32}, "shares_at_the_fermi_level_percent": {"Ga 4p": 48, "Ga 4s": 15, "Zn 3d": 2, "the rest": 35}, "states_at_the_fermi_level_per_eV_per_atom_of_its_element": {"Zn 3d": 0.01, "Ga 4s": 0.094, "Ga 4p": 0.31}}, "ground_state": {"method": "r²SCAN", "program": "our DFT code", "energy_above_hull_meV_per_atom": 94, "magnetic_order": "none"}, "notes_on_the_results": {"notes": ["Within 1.5 eV of the Fermi level the density of states, per eV and atom and averaged over about 0.1 eV, is highest (0.37) at the upper end of that range. Within 1.5 eV of the Fermi level it is lowest (0.26) at −0.15 eV."]}, "run_times": {"this_property": ["Our DFT code, r²SCAN single point with density of states (12 atoms, 12×12×12 k-mesh, 23×23×23 k-mesh for the density of states): 4.2 min on 16 vCPUs (AMD EPYC)."]}}